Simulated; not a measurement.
{"formula": "Rb4HgF7", "space_group": "C2/m", "property": "relaxed structure and formation energy", "method": {"name": "r²SCAN", "program": "dft", "known_error": "On oxides and halides in our tests, it missed measured formation enthalpies by 0.07 eV per atom and volumes by 1% on average. Its competing phases and elements may have used any of our builds. Put on one zero, their energies agreed within 0.13 meV per atom in nine of ten, but about one magnetic run in fifty ended in another state."}, "notes": ["A learned potential took the relaxation's first steps, and DFT finished it. No distortion of lower symmetry was looked for, except any that an order of spins or orbitals brings, so the crystal may be unstable against one.", "The values with spin–orbit coupling rest on a further run, with no atom moved and the spins started along c. All the others leave it out.", "The hull is built from a list of measured and predicted phases of these elements, in the same method. Most of those were relaxed by a learned potential and then loosely by DFT, which in a few left the potential's cell as it was.", "A label such as Rb1 counts that element's sites, in the structure's order.", "The formation energy is relative to bcc Rb, solid Hg and F₂ molecules.", "Our list of phases has no other structure of this formula, so none was compared.", "Its gap is called direct or indirect in the zone of the magnetic cell, which is twice as large as the crystal's primitive cell and folds its bands.", "r²SCAN can choose the wrong magnetic order, or give one to a crystal that really has none."], "caution": "Some of these results are doubtful; see the notes after them.", "structure": {"cell": {"a": 13.716, "b": 4.751, "c": 9.231, "beta": 124.73}, "sites": [["Rb", "4i", 0.2634, 0, 0.6581], ["Rb", "4i", 0.423, 0, 0.2336], ["Hg", "2a", 0, 0, 0], ["F", "2b", 0, 0.5, 0], ["F", "4i", 0.0743, 0, 0.2681], ["F", "4i", 0.1643, 0, 0.0301], ["F", "4i", 0.3586, 0, 0.4614]], "relaxed_in": "r²SCAN", "before_relaxation": {"source": "a calculated one from the Alexandria database", "space_group": "C2/m", "cell": {"a": 13.984, "b": 4.789, "c": 9.523, "beta": 124.79}, "sites": [["Rb", "4i", 0.2626, 0, 0.6565], ["Rb", "4i", 0.4222, 0, 0.233], ["Hg", "2a", 0, 0, 0], ["F", "2b", 0, 0.5, 0], ["F", "4i", 0.0733, 0, 0.2682], ["F", "4i", 0.1668, 0, 0.0315], ["F", "4i", 0.3604, 0, 0.4621]]}}, "values": {"formation_energy_eV_per_atom": -2.4, "energy_above_hull_meV_per_atom": 10, "cohesive_energy_eV_per_atom": 3.2, "band_gap_eV": 0.58, "gap_is_direct": true, "least_direct_gap_eV": 0.58, "density_g_per_cm3": 4.54, "volume_Å3_per_atom": 20.6, "magnetic_order": "antiferromagnetic", "kind_of_order_is_decided_in_this_method": false, "net_moment_μB_per_formula_unit": 0.0, "formation_energy_with_spin_orbit_eV_per_atom": -2.404, "band_gap_with_spin_orbit_eV": 0.58, "dimensions_of_bonding": 3, "is_polar": false, "nearest_neighbours_Å": {"Hg–F": 2.07, "Rb–F": 2.7}, "neighbours": {"Rb1": "9 F at 2.75 to 3.41 Å", "Rb2": "8 F at 2.70 to 3.11 Å", "Hg": "6 F (2 at 2.07, 2 at 2.11 and 2 at 2.38 Å)", "F1": "2 Hg at 2.38 Å (180° apart) and 4 Rb (2 at 2.89 and 2 at 2.97 Å)", "F2 and F3": "1 Hg at 2.07 to 2.11 Å and 5 Rb at 2.92 to 3.41 Å", "F4": "5 Rb (2 at 2.70, 2 at 2.75 and 1 at 2.78 Å)"}, "shortest_distances_of_other_pairs_Å": {"Rb–Rb": 3.62, "Rb–Hg": 3.74}, "lowest_mixture_of_other_formulas": [{"formula": "Rb4HgF6", "space_group": "R-3c", "share_of_atoms": 0.458, "formation_energy_eV_per_atom": -2.569, "structure_is_from": "Alexandria"}, {"formula": "Rb2HgF6", "space_group": "P-3m1", "share_of_atoms": 0.375, "formation_energy_eV_per_atom": -2.011, "structure_is_from": "OQMD"}, {"formula": "RbF", "space_group": "Fm-3m", "share_of_atoms": 0.167, "formation_energy_eV_per_atom": -2.87, "structure_is_from": "the Materials Project"}], "energy_above_that_mixture_meV_per_atom": 10}, "notes_on_the_results": {"notes": ["The lowest orders that were compared lie within 1 meV per magnetic atom of each other, so in this method the crystal would order only below about 10 K, if at all, unless other pairs of spins couple more strongly.", "Through its 6 F, Hg shares corners with 2 Hg (Hg–F–Hg 180°). That count leaves out Rb.", "The relaxed crystal is itself among the listed phases, one from Alexandria.", "The magnetic order is undecided, since the lowest states are too close to rank with confidence.", "The gap depends on the order: in r²SCAN and on the same k-points, another state, with a net moment of 1.0 μB per formula unit, has a gap that is 0.14 eV narrower.", "At its size, the gap in r²SCAN is typically 20 to 40% too narrow, by our tests, and can be under half the real one."]}, "run_times": {"relaxation_and_ground_state": ["The learned potential PET-MAD, first guess at the structure, which DFT may not use (12 atoms): 8 s on 4 vCPUs (Intel Xeon).", "r²SCAN single point, 3 runs (12 atoms): from 13 s (80 k-points, light settings) to 22 s (80 k-points, spin-polarised, light settings) on 4 vCPUs (Intel Xeon), summing to 51 s.", "r²SCAN single point, 9 runs (spin-polarised): from 6 s (12 atoms, 100 k-points, light settings) to 27 s (24 atoms, 96 k-points) on 16 vCPUs, summing to 1.9 min.", "r²SCAN relaxation (12 atoms, 81 k-points, spin-polarised, 6 steps): 18 s on 16 vCPUs (Intel Xeon).", "r²SCAN single point with band energies, 3 runs (24 atoms, spin-polarised): from 23 s (36 k-points, bands at 14 k-points) to 2.0 min (96 k-points, bands at 191 k-points) on 16 vCPUs (Intel Xeon), summing to 3.4 min.", "r²SCAN+SOC single point with band energies (24 atoms, 36 k-points, bands at 14 k-points): 82 s on 16 vCPUs (Intel Xeon).", "Together these used 1.9 vCPU-hours."]}}